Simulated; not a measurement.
{"step": "SiC* → C* + Si*", "face": "RuAl(100)", "about": "Part of a survey of atoms and small clusters of C, B, Si and P, some with N or O, which a precursor or co-reactant might leave in the thermal atomic layer deposition of RuAl on itself. The slab was cut from the crystal at rev-vdW-DF2's lattice (a = 2.993 Å), and is 8.8 Å thick, with its lowest 57% of atoms held and Al outermost. In rev-vdW-DF2 it had the lowest surface energy of 8 endings of 5 low-index faces that aren't polar, each in its smallest cell, at chemical potentials midway between those of the film's equilibria with its two neighbouring solids. In rev-vdW-DF2's tests of this slab with Cl, CO and an adatom, a finer k-mesh than the energies' moved an energy of adsorption by up to 0.02 eV (0.9%), a wider cell (where the site was the same) by 0.02 eV (0.9%), and more held layers by 0.02 eV (1.2%), where the percentages are of those energies' mean size.", "method": "Plane-wave PAW DFT in our DFT code. rev-vdW-DF2 made the structures and vibrations, from starts that learned potentials proposed, and r²SCAN+rVV10, optB88-vdW and RPBE are single points on those structures. optB88-vdW is close kin to rev-vdW-DF2, so their agreement shows little, and RPBE has no dispersion, so it binds large fragments too weakly. A star marks what is adsorbed. Each fragment is alone in its cell on a clean face, where a film that grows is crowded and rough. Energies are electronic, with no zero-point energy unless they say so. The slab is Al48Ru36, with its lowest 48 atoms held, in a cell of 1.07 nm² by 25 Å, with a dipole correction. Its k-mesh is 2×2 shifted for structures and 3×3 for energies, which are extrapolated from a Gaussian smearing of 0.2 eV. Each energy had a search for lower electronic states. rev-vdW-DF2's also tested for a magnet, and the other methods have spin only where it found one. Wavenumbers are with the slab held still, so by the reduced mass the stretch of a bond to one of its atoms is too low, by up to about half where that atom is much the lighter. Reactants and products are each at their lowest found, and apart, from runs that aren't among those timed here. Atoms count as bonded within 1.22 times the sum of their covalent radii plus 0.1 Å, and hollows of different stacking aren't told apart.", "search": "The learned potential PET-MAD began 18 scans and 40 guesses with the bonds half made, and refined the lowest, which it also tried at 24 other places. Another learned potential climbed from 32 copies of the lowest tops. DFT tried 1 of the lowest paths, and a lower one may exist. Moves between sites and conformers are taken to be faster than the step. One calculator jumped between all these structures, which is the likely cause of any warning on its trajectory's energy.", "known_errors": ["Against 15 barriers of small molecules on Ru, Rh, Ir and NiAl, derived from measurements (three are those of functionals that match molecular beams, one of them RPBE), the mean absolute error was 0.41 eV (46% of the mean size) in rev-vdW-DF2, 0.50 (55%) in r²SCAN+rVV10, 0.35 (39%) in optB88-vdW and 0.16 (18%) in RPBE. On average rev-vdW-DF2 put the 7 from the gas 0.56 eV (77%) too low, the 5 splittings on the surface 0.29 eV (31%) too low and the 3 recombinations 0.28 eV (22%) too high. In rev-vdW-DF2, 29 differences between them of over 0.2 eV (0.87 on average) were 58% off, and 86% had the right sign. So rev-vdW-DF2 missed our pass mark (0.2 eV and 25%, with differences under 50% off and 85% right in sign). RPBE met it. Trends between faces are barely tested. No measured case had a halogen, a precursor or a large ligand, or was on Mo or a silicide.", "No measured case had B, Si, P, a bare cluster or a C–C scission, and the error in an energy of formation grows with each atom.", "A random 162 steps were searched again on PET-MAD alone, about three times as hard and from another seed. In rev-vdW-DF2 its top was over 0.1 eV lower (about 14% of a typical barrier) in 24, and that much higher in 11. Only 10 of the lower ones were converged saddles that lead to the products, and those were at most 0.5 eV lower.", "As a test of the program alone, VASP made r²SCAN+rVV10 single points on the same structures for 1099 steps of smaller fragments without spin. Its barriers differed from our DFT code's by a mean 0.004 eV (0.6% of their mean size), and by at most 0.03."], "outcome": "The top is a saddle that was converged on DFT's forces, with a negative curvature along its mode. DFT relaxations from its two sides gave the structures before and after it. Those could stop at 0.05 eV/Å, so either may be a shelf and no true minimum.", "top_above_the_reactants_eV": {"rev-vdW-DF2": 0.97, "r²SCAN+rVV10": 1.14, "optB88-vdW": 0.97, "RPBE": 0.74, "range": "0.40 eV, 42% of their mean size (0.17 eV without RPBE)"}, "reaction_energy_eV": {"rev-vdW-DF2": 0.32, "r²SCAN+rVV10": 0.53, "optB88-vdW": 0.25, "RPBE": -0.06, "range": "0.59 eV, 203% of their mean size (0.28 eV without RPBE)", "signs": "differ, but only by RPBE's"}, "rates": {"about": "By transition-state theory, at kT/h over the highest in free energy of the top and the two sides, with no tunnelling, diffusion or count of equivalent paths. Where two fragments meet, a constant is per site, and is to be multiplied by both coverages. The adsorbate's atoms vibrate harmonically on a rigid slab, with imaginary modes and those under 50 cm⁻¹ raised to that, which understates the entropy of what is loosely bound.", "°C": [200, 300, 400], "forward": {"rev-vdW-DF2_zero_point_change_to_the_top_eV": -0.05, "rev-vdW-DF2_prefactor_over_the_top_at_300_°C_per_s": "7.2e+12", "log10_rate_constant_per_s": {"rev-vdW-DF2": [3.0, 4.8, 6.0], "r²SCAN+rVV10": [1.2, 3.3, 4.7], "optB88-vdW": [3.0, 4.8, 6.0], "RPBE": [5.5, 6.8, 7.8], "range": [4.3, 3.5, 3.1], "range_without_RPBE": [1.8, 1.5, 1.3]}}, "backward": {"rev-vdW-DF2_zero_point_change_to_the_top_eV": -0.03, "rev-vdW-DF2_prefactor_over_the_top_at_300_°C_per_s": "6.7e+12", "log10_rate_constant_per_s": {"rev-vdW-DF2": [6.1, 7.3, 8.2], "r²SCAN+rVV10": [6.6, 7.7, 8.5], "optB88-vdW": [5.4, 6.7, 7.7], "RPBE": [4.6, 6.1, 7.1], "range": [2.0, 1.6, 1.4], "range_without_RPBE": [1.2, 1.0, 0.8]}}}, "in_rev-vdW-DF2": {"apart": {"SiC*": "C to 2 Al and 2 Ru; Si to 4 Al and 1 Ru", "C*": "C to 4 Al and 1 Ru", "Si*": "Si to 4 Al and 1 Ru"}, "along_the_path": {"before": {"eV_against_the_top_on_the_structures_mesh": -0.7, "parting_C1–Si2_Å": 1.74, "bonded": "C to 4 Al and 1 Ru; Si to 2 Al"}, "top": {"eV_against_the_top_on_the_structures_mesh": 0.0, "parting_C1–Si2_Å": 2.54, "bonded": "C to 4 Al and 1 Ru; Si to 4 Al and 1 Ru"}, "after": {"eV_against_the_top_on_the_structures_mesh": -0.18, "parting_C1–Si2_Å": 3.29, "bonded": "C to 4 Al and 1 Ru; Si to 4 Al and 1 Ru"}}, "at_the_top": {"bonds_to_the_slab_Å": {"C1–Al(s)": [2.12, 2.12, 2.16, 2.16], "C1–Ru(s)": [2.26], "Si2–Al(s)": [2.47, 2.47, 2.88, 2.88], "Si2–Ru(s)": [2.94]}, "bader_charge_e": -2.86, "bader_charges_e": {"C1": -2.08, "Si2": -0.78}, "work_function_eV": {"clean": 3.36, "with_it": 4.11}, "d_band_centre_of_the_bonded_atoms_when_clean_eV": -1.24, "largest_move_of_a_slab_atom_Å": 0.22, "wavenumbers_cm-1": "90i 230 252 305 417 418", "structure_Å": "C1 0.00 0.00 0.81; Si2 1.33 1.99 1.65; Ru(s) -0.04 -0.06 -1.45; Al(s) -0.59 1.91 0.09; Al(s) 1.99 0.19 0.09; Al(s) -1.99 -0.47 0.13; Al(s) 0.33 -2.02 0.13; Ru(s) 1.55 2.32 -1.26; Al(s) 1.13 4.39 0.06; Al(s) 3.61 2.73 0.06"}}, "run_times": ["a search for a fragment's poses with the learned potential PET-MAD (86 atoms): 190 s on 16 vCPUs (Intel Xeon).", "a search for a step's saddles with the learned potential PET-MAD (86 atoms): 527 s on 16 vCPUs (Intel Xeon).", "rev-vdW-DF2 search for a saddle and its ends in our DFT code, with the learned potential PET-MAD choosing the steps (86 atoms): 879 s on 16 vCPUs (Intel Xeon).", "rev-vdW-DF2 relaxation of a slab in our DFT code (84 atoms): 28 s on 16 vCPUs (AMD EPYC).", "rev-vdW-DF2 single point on a slab in our DFT code, with a search for lower electronic states, 3 runs (84 to 86 atoms): 19 to 585 s each on 16 vCPUs (AMD EPYC, Intel Xeon).", "r²SCAN+rVV10 single point on a slab in our DFT code, with a search for lower electronic states, 2 runs (84 to 86 atoms): 89 to 96 s each on 16 vCPUs (AMD EPYC).", "optB88-vdW single point on a slab in our DFT code, with a search for lower electronic states, 2 runs (84 to 86 atoms): 42 to 45 s each on 16 vCPUs (AMD EPYC).", "RPBE single point on a slab in our DFT code, with a search for lower electronic states, 2 runs (84 to 86 atoms): 21 to 27 s each on 16 vCPUs (AMD EPYC).", "searches for saddles and their ends with a learned potential, and not DFT (86 atoms): 5 s on one shared H100.", "rev-vdW-DF2 force constants of an adsorbate by finite differences in our DFT code (86 atoms): 381 s on 16 vCPUs (Intel Xeon)."]}